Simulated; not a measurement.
{"formula": "AgCrZrSe4", "space_group": "Imma", "property": "refractive index and optical absorption", "method": {"name": "r²SCAN by independent particles, moved to HSE06's gap, without excitons, local fields, phonons or spin–orbit coupling", "program": "dft", "known_error": "We have no test on magnets, and in our tests on 54 other crystals with direct gaps over 1.2 eV, it missed the refractive index measured below the gap by 3% on average."}, "notes": ["In a magnet one shift for all transitions is crude, and those within an ion's own shell, which colour many such crystals, are missing.", "HSE06 can open a false gap in a magnetic chalcogenide, pnictide or intermetallic compound of V, Cr, Fe, Co or Ni that is really a metal, or make a real gap far too wide: in one of our tests three times the measured one.", "The onsets share the error of HSE06's gap. In our tests on 44 magnetic insulators of 3d metals, HSE06 missed the measured gap, mostly an edge of absorption, by 0.7 eV on average, and was usually too wide.", "The remaining notes are on the crystal's structure and ground state.", "r²SCAN can choose the wrong magnetic order, or give one to a crystal that really has none."], "caution": "Some of these results are doubtful; see the notes after them.", "structure": {"cell": {"a": 7.77, "b": 7.834, "c": 10.932}, "sites": [["Ag", "4e", 0, 0.25, 0.6361], ["Cr", "4c", 0.25, 0.25, 0.25], ["Zr", "4a", 0, 0, 0], ["Se", "8h", 0, 0.0338, 0.2453], ["Se", "8i", 0.2383, 0.25, 0.0132]], "relaxed_in": "r²SCAN", "starting_structure": "a calculated one, made by putting other elements into a structure from the Materials Project or the Crystallography Open Database and relaxing it with the learned potential PET-OMat"}, "values": {"refractive_index_at_long_wavelengths": 3.25, "electronic_permittivity": 10.6, "refractive_index_at_589_nm": 3.6, "refractive_index_at_589_nm_by_polarisation": {"along a": 3.38, "along b": 3.61, "along c": 3.82}, "birefringence_at_long_wavelengths": 0.085, "birefringence_at_589_nm": 0.446, "abbe_number": null, "onset_of_direct_absorption_at_1_per_μm_eV": 1.06, "onset_above_band_gap_eV": 0.09, "onset_of_direct_absorption_at_10_per_μm_eV": 1.63, "direct_absorption_at_589_nm_per_μm": 18, "efficiency_of_an_ideal_solar_cell_0.5_μm_thick_by_direct_absorption_percent": 28.6}, "ground_state": {"method": "r²SCAN", "program": "dft", "energy_above_hull_meV_per_atom": 14, "magnetic_order": "antiferromagnetic"}, "notes_on_the_results": {"notes": ["Every transition is moved up by 0.39 eV, which makes the least direct gap 0.97 eV, as in HSE06. That is also its band gap.", "The transition across r²SCAN's least direct gap is weak: its Kane energy 2|p|²/m is 0.47 eV, as a mean over polarisations (0.00 along a, 0.31 along b and 1.1 along c). That is summed over the 2 transitions within about 0.03 eV of the lowest. The first transition at that point whose mean Kane energy is 1 eV or more lies 1.13 eV higher.", "Some polarisation reaches 1 per μm at 1.02 eV, and at 1.11 eV all of them do, a spread of 0.09 eV. By axis, it is first reached at 1.06 eV along a, 1.11 eV along b and 1.02 eV along c.", "Up to 8 eV, the mean ε₂, smoothed, has peaks of 12 at 2.8 eV and 8.0 at 4.7 eV.", "Light of 589 nm lies above the direct gap, so the index there is the real part of a complex one, which we haven't tested and which can change fast with the wavelength. The mean index rises by 0.3622 from 656 to 486 nm, for an Abbe number of 7.2, which doesn't count, since the crystal absorbs at or near those wavelengths.", "Sunlight (AM1.5G) offers 50.1 mA/cm² above the band gap of 0.97 eV, of which a film 500 nm thick on a mirror, with no reflection at its front, absorbs 46.0. With only the radiative loss of a perfect absorber with that gap, a film's efficiency would be 28.6%.", "The remaining notes are on the crystal's structure and ground state.", "The crystal's relaxation began in space group Ima2 with 14 atoms in the primitive cell, and ended within 0.03 Å of the higher symmetry of space group Imma.", "Without a U, the gap in r²SCAN of a compound with moments on an open d shell can be several times too narrow."]}, "run_times": {"this_property": ["HSE06 single point with band energies (28 atoms, 18 k-points, bands at 7 k-points, spin-polarised): 4.0 min on 32 vCPUs (AMD EPYC).", "PBEsol+U single point, 6 runs (28 atoms, 4 k-points, spin-polarised): 18 to 30 s each on 4 vCPUs (AMD EPYC), summing to 2.5 min.", "PBEsol+U search for the lowest filling of the orbitals (28 atoms, 4 k-points, spin-polarised, light settings): 32 s on 4 vCPUs (AMD EPYC).", "HSE06 single point with band energies (28 atoms, 18 k-points, bands at 7 k-points, spin-polarised): 16 min on 32 vCPUs (AMD EPYC).", "r²SCAN single point with independent-particle optics, 2 runs (28 atoms, 64 k-points, spin-polarised): 3.6 min (1 k-point for the optics, 81 empty bands) and 81 min (162 empty bands) on 16 vCPUs (AMD EPYC).", "Together these used 33 vCPU-hours."]}}